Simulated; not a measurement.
{"formula": "Ti5RuZn4", "space_group": "P4/mmm", "property": "relaxed structure and formation energy", "method": {"name": "r²SCAN", "program": "dft", "known_error": "On alloys and other crystals with few anions or none in our tests, it missed measured formation enthalpies by 0.05 eV per atom and volumes by 1.5% on average. Its competing phases and elements may have used any of our builds. Put on one zero, their energies agreed within 0.13 meV per atom in nine of ten, but about one magnetic run in fifty ended in another state."}, "notes": ["A learned potential took the relaxation's first steps, and DFT finished it. No distortion of lower symmetry was looked for, except any that an order of spins or orbitals brings, so the crystal may be unstable against one.", "The hull is built from a list of measured and predicted phases of these elements, in the same method. Most of those were relaxed by a learned potential and then loosely by DFT, which in a few left the potential's cell as it was.", "In our tests the cohesive energies of 22 transition metals missed by 0.4 eV per atom on average, and a compound carries its elements' errors in proportion.", "The states at the Fermi level are averaged over about 0.1 eV.", "A label such as Ti1 counts that element's sites, in the structure's order.", "The formation energy is relative to ω-Ti (lower in r²SCAN than its usual form), hcp Ru and hcp Zn.", "Our list of phases has no other structure of this formula, so none was compared."], "caution": "Some of these results are doubtful; see the notes after them.", "structure": {"cell": {"a": 3.104, "c": 15.617}, "sites": [["Ti", "1a", 0, 0, 0], ["Ti", "2g", 0, 0, 0.2018], ["Ti", "2g", 0, 0, 0.4041], ["Ru", "1d", 0.5, 0.5, 0.5], ["Zn", "2h", 0.5, 0.5, 0.1005], ["Zn", "2h", 0.5, 0.5, 0.3027]], "relaxed_in": "r²SCAN", "before_relaxation": {"source": "a calculated one from the Alexandria database", "space_group": "P4/mmm", "cell": {"a": 3.125, "c": 15.714}, "sites": [["Ti", "1a", 0, 0, 0], ["Ti", "2g", 0, 0, 0.2015], ["Ti", "2g", 0, 0, 0.4042], ["Ru", "1d", 0.5, 0.5, 0.5], ["Zn", "2h", 0.5, 0.5, 0.1003], ["Zn", "2h", 0.5, 0.5, 0.3022]]}}, "values": {"formation_energy_eV_per_atom": -0.343, "energy_above_hull_meV_per_atom": 35, "cohesive_energy_eV_per_atom": 3.9, "band_gap_eV": 0.0, "states_at_fermi_level_per_eV_per_atom": 0.32, "unenhanced_sommerfeld_coefficient_mJ_per_K2_per_mol_of_atoms": 0.75, "density_g_per_cm3": 6.64, "volume_Å3_per_atom": 15.05, "magnetic_order": "antiferromagnetic", "kind_of_order_is_decided_in_this_method": true, "net_moment_μB_per_formula_unit": 0.0, "dimensions_of_bonding": 3, "is_polar": false, "nearest_neighbours_Å": {"Ti–Ru": 2.66, "Ti–Zn": 2.7}, "neighbours": {"Ti1": "8 Zn at 2.70 Å and 6 Ti (4 at 3.10 and 2 at 3.15 Å)", "Ti2": "8 Zn (4 at 2.70 and 4 at 2.71 Å) and 6 Ti (4 at 3.10, 1 at 3.15 and 1 at 3.16 Å)", "Ti3": "4 Ru at 2.66 Å, 4 Zn at 2.71 Å and 6 Ti (1 at 3.00, 4 at 3.10 and 1 at 3.16 Å)", "Ru": "8 Ti at 2.66 Å, 2 Zn at 3.08 Å and 4 Ru at 3.10 Å", "Zn1": "8 Ti (4 at 2.70 and 4 at 2.71 Å) and 6 Zn (4 at 3.10, 1 at 3.14 and 1 at 3.16 Å)", "Zn2": "8 Ti (4 at 2.70 and 4 at 2.71 Å), 1 Ru at 3.08 Å and 5 Zn (4 at 3.10 and 1 at 3.16 Å)"}, "lowest_mixture_of_other_formulas": [{"formula": "TiZn", "space_group": "P4/mmm", "share_of_atoms": 0.8, "formation_energy_eV_per_atom": -0.263, "structure_is_by_analogy": true}, {"formula": "TiRu", "space_group": "Pm-3m", "share_of_atoms": 0.2, "formation_energy_eV_per_atom": -0.839, "structure_is_from": "the Materials Project"}], "energy_above_that_mixture_meV_per_atom": 35}, "notes_on_the_results": {"notes": ["DFT often gives a metal weak moments that the real one lacks, so this one's may not be real."]}, "run_times": {"relaxation_and_ground_state": ["The learned potential PET-MAD, first guess at the structure, which DFT may not use (10 atoms): 11 s on 4 vCPUs (AMD EPYC).", "r²SCAN single point, 7 runs (10 atoms): from 10 s (256 k-points, light settings) to 48 s (256 k-points, spin-polarised, light settings) on 4 vCPUs (AMD EPYC), summing to 2.9 min.", "r²SCAN single point, 10 runs (20 atoms, spin-polarised): from 9 s to 42 s (both of those: 128 k-points, light settings) on 16 vCPUs (AMD EPYC), summing to 3.4 min.", "r²SCAN relaxation (10 atoms, 288 k-points, spin-polarised, 5 steps): 17 s on 16 vCPUs (AMD EPYC).", "r²SCAN single point with band energies (20 atoms, 288 k-points, bands at 120 k-points, spin-polarised): 55 s on 16 vCPUs (AMD EPYC).", "Together these used 86 vCPU-minutes."]}}